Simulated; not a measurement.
{"formula": "Y3Ir2Au", "space_group": "P4/mmm", "property": "magnetic ground state among collinear orders", "method": {"name": "r²SCAN", "program": "dft", "known_error": "On metals with no moment on V to Ni or in an f shell in our tests, it told rightly whether a magnet has a net moment or is an antiferromagnet in 4 of 7, gave moments to 7 of 18 that have no magnetic order, and made weak magnets' moments several times too large. Its competing phases and elements may have used any of our builds. Put on one zero, their energies agreed within 0.13 meV per atom in nine of ten, but about one magnetic run in fifty ended in another state."}, "notes": ["The moments are spins alone, and a site's is that within a sphere whose radius is about 0.4 of its atom's shortest bond.", "The values with spin–orbit coupling rest on a further run, with no atom moved and the spins started along c. All the others leave it out."], "caution": "Some of these results are doubtful; see the notes after them.", "values": {"magnetic_order": "antiferromagnetic", "kind_of_order_is_decided_in_this_method": false, "net_moment_μB_per_formula_unit": 0.0, "site_moments_μB": {"Ir": [0.2, -0.2]}, "with_spin_orbit": {"sizes_of_spin_moments_μB": {"Ir": 0.24}}, "without_it_on_the_same_k_points": {"sizes_of_spin_moments_μB": {"Ir": 0.27}}, "list_of_orders": [{"order": "the ground state's order (spins opposed in all of the Ir–Ir pairs at 3.49 Å and all at 7.25 Å)", "energy_meV_per_magnetic_atom": -2.4}, {"order": "spins opposed in all of the Ir–Ir pairs at 3.49 Å and none at 7.25 Å", "energy_meV_per_magnetic_atom": -1.8}, {"order": "spins opposed in none of the Ir–Ir pairs at 3.49 Å and all at 7.25 Å", "energy_meV_per_magnetic_atom": -0.8}, {"order": "parallel spins", "energy_meV_per_magnetic_atom": 0}]}, "structure": {"cell": {"a": 3.418, "c": 10.776}, "sites": [["Y", "1a", 0, 0, 0], ["Y", "2g", 0, 0, 0.3188], ["Ir", "2h", 0.5, 0.5, 0.1625], ["Au", "1d", 0.5, 0.5, 0.5]], "relaxed_in": "r²SCAN", "starting_structure": "a calculated one from the Alexandria database"}, "ground_state": {"method": "r²SCAN", "program": "dft", "energy_above_hull_meV_per_atom": 4}, "notes_on_the_results": {"notes": ["By their coarse meshes of k-points, the list's energies can be several meV off.", "The magnetic order is undecided, since the lowest states are too close to rank with confidence. The values are for one of them. Spins are parallel out to 3.42 Å, and opposed in all of the Ir–Ir pairs at 3.50 Å and in none at 4.83 Å. The spins form alternating (001) layers, 3.5 to 7.3 Å apart. DFT often gives a metal weak moments that the real one lacks, so this one's may not be real.", "This is the lowest state found from 13 collinear starts. The list's distances and energies, per Ir, are from rougher runs with fewer k-points, on the structure relaxed from parallel spins. With the two compared states relaxed and with the full k-points, this state lies 2.3 meV per Ir below parallel spins. The list leaves out the state without moments, which lies at +3.5."]}}